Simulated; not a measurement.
{"formula": "KLiLaTe4", "space_group": "P4/nmm", "property": "orbital make-up of the electronic states", "method": {"name": "r²SCAN+rVV10, with Löwdin's projections of the states", "program": "our DFT code", "known_error": "In our tests on 61 crystals, our DFT code and VASP agreed within 0.05 eV on a centre and 1 point on a share nine times in ten, but another choice of orbitals often changes a share by 10 to 60% of itself, and typically moves a centre by 0.1 eV, or by 0.3 for an early metal's d and 0.7 for a metal's p."}, "notes": ["Our DFT code projects the states on free atoms' orbitals, made orthogonal by Löwdin's method, and our own script averages over energy, so counts and shares are approximate.", "A shell's centre is the mean energy of the middle 80% of its filled states, over all its element's atoms, and its marks are the means around their 10% and 90% points. Its count includes its share of the bonds, so a formally empty shell has one too.", "Energies are from the Fermi level, and states are counted down to −12 eV, or −17 for K 3p, La 5d, Te 5s and Te 5p. A shell may have gaps between its marks, so its centre is a mean and needn't be a level. Weight in a distant band can pull a mark far out, and the centre too.", "Densities of states are of both spins, and are converged to about 5%, except beside narrow peaks and in dips. Those at the Fermi level are averaged over about 0.1 eV, so beside a steep edge they take in its tail.", "The empty d shell of K isn't projected on, though those of Ca, Sr and Ba are. So the other atoms' figures take in part of that weight, and can read up to about a fifth higher than they would beside one of those three.", "The rest of the states lies in shells that aren't named, such as most elements' outer s, or in no orbital, as between the atoms. Most metals' empty p shells aren't projected on, so their neighbours' counts and shares take in part of that weight.", "The d shell of La is wide enough to take in part of the neighbours' states, so its weight in the filled states and at the Fermi level can be too high.", "The f shell of La is empty in the free atom, so its count is mixed in from other states, and its weight in the filled states and at the Fermi level depends much on the projection.", "These states are calculated without spin–orbit coupling, which would split Te 5p."], "values": {"filled_shells": {"K 3p": {"electrons_per_atom": 6.0, "centre_eV": -13.62, "lower_mark_eV": -13.7, "upper_mark_eV": -13.6}, "La 5d": {"electrons_per_atom": 2.0, "centre_eV": null, "lower_mark_eV": null, "upper_mark_eV": -1.4}, "La 4f": {"electrons_per_atom": 0.2, "centre_eV": -1.69, "lower_mark_eV": -4.5, "upper_mark_eV": -0.6}, "Te 5s": {"electrons_per_atom": 1.8, "centre_eV": -10.64, "lower_mark_eV": -12.5, "upper_mark_eV": -8.2}, "Te 5p": {"electrons_per_atom": 4.5, "centre_eV": -2.18, "lower_mark_eV": -4.5, "upper_mark_eV": -0.5}}, "states_at_the_fermi_level_per_eV_per_atom": 0.29, "mean_states_per_eV_per_atom_in_ranges_from_the_fermi_level": {"−1.5 to 0 eV": 0.63, "−0.3 to 0 eV": 0.49, "0 to 0.3 eV": 0.26, "0 to 1.5 eV": 0.17}, "shares_at_the_fermi_level_percent": {"Te 5p": 92, "Te 5s": 2, "La 5d": 1, "La 4f": 1, "the rest": 3}, "states_at_the_fermi_level_per_eV_per_atom_of_its_element": {"La 5d": 0.028, "La 4f": 0.026, "Te 5s": 0.01, "Te 5p": 0.46}}, "structure": {"origin_choice": 2, "cell": {"a": 4.466, "c": 21.808}, "sites": [["K", "2c", 0.25, 0.25, 0.1443], ["Li", "2a", 0.75, 0.25, 0], ["La", "2c", 0.25, 0.25, 0.5973], ["Te", "2c", 0.25, 0.25, 0.4441], ["Te", "2c", 0.25, 0.25, 0.9236], ["Te", "4f", 0.75, 0.25, 0.2836]], "relaxed_in": "r²SCAN+rVV10", "starting_structure": "a calculated one, made by putting other elements into a structure from the Materials Project or the Crystallography Open Database and relaxing it with the learned potential PET-OMat"}, "ground_state": {"method": "r²SCAN+rVV10", "program": "our DFT code", "energy_above_hull_meV_per_atom": 14, "magnetic_order": "none"}, "notes_on_the_results": {"notes": ["Part of La 5d lies far down, among the s bands, which pull its lower mark down to −9.7 eV, and can pull its centre too, which comes out at −3.12 eV, so neither is given as a value.", "Within 1.5 eV of the Fermi level the density of states, per eV and atom and averaged over about 0.1 eV, is highest (0.89) at −0.85 eV. Within 1.5 eV of the Fermi level it is lowest (0.12) at +0.65 eV."]}, "run_times": {"this_property": ["Our DFT code, r²SCAN+rVV10 single point with density of states (14 atoms, 192 k-points, 675-point k-mesh for the density of states): 59 s on 16 vCPUs (Intel Xeon)."]}}